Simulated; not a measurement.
{"formula": "TiCoB", "space_group": "P-62m", "property": "plasma frequency and Fermi velocity", "method": {"name": "r²SCAN", "program": "The DFT code and BoltzTraP2 26.3.1", "known_error": "In our tests on 28 metals, its plasma frequencies missed the measured ones by 13% in the median and were mostly too high, most of all in the magnets Fe and FeSn, at 1.7 and 2.6 times the measured."}, "notes": ["BoltzTraP2 interpolated the bands from 209 irreducible k-points. The sums over the Fermi surface are at 300 K, without spin–orbit coupling. The plasma frequency is Drude's, unscreened. All electrons are taken to have one mean free path λ, which isn't calculated. Correlations that make electrons heavier are left out.", "The remaining notes are on the crystal's structure and ground state.", "r²SCAN puts the magnetic metals Cr, Fe and Co too low in energy beside many of their compounds, so one that has been made can seem unstable, most of all where that element is among its competing phases."], "caution": "Some of these results are doubtful; see the notes after them.", "structure": {"cell": {"a": 5.777, "c": 3.148}, "sites": [["Ti", "3f", 0.4162, 0, 0], ["Co", "3g", 0.7588, 0, 0.5], ["B", "1a", 0, 0, 0], ["B", "2d", "1/3", "2/3", 0.5]], "relaxed_in": "r²SCAN", "starting_structure": "a calculated one from the Open Quantum Materials Database"}, "values": {"plasma_frequency_eV": 3.65, "rms_fermi_velocity_1e5_m_per_s": 4.38, "resistivity_times_mean_free_path_1e-16_ohm_m2": 16.7, "lowest_plasma_frequency_eV": 1.08, "highest_plasma_frequency_eV": 6.13, "resistivity_times_mean_free_path_along_best_axis_1e-16_ohm_m2": 6.05, "resistivity_times_mean_free_path_along_worst_axis_1e-16_ohm_m2": 136}, "ground_state": {"method": "r²SCAN", "program": "dft", "energy_above_hull_meV_per_atom": 17, "magnetic_order": "none"}, "notes_on_the_results": {"notes": ["The plasma frequency is 1.08 eV in the ab plane and 6.13 along c, with a root mean square of 3.65. On their own k-mesh, these sums have 0.27 states per eV and atom at the Fermi level.", "The resistivity times λ is 136 × 10⁻¹⁶ Ω m² in the ab plane and 6.05 along c, with a harmonic mean of 16.7.", "Its free electrons move almost only along one direction. Such a metal often opens a gap by a Peierls distortion, which needs a larger cell or less symmetry than the relaxation allows."]}, "run_times": {"this_property": ["r²SCAN single point with band energies, 2 runs (9 atoms, 637 k-points): 17 s (bands at 80 k-points) and 21 s (bands at 209 k-points) on 4 vCPUs (AMD EPYC).", "r²SCAN single point with band energies (9 atoms, 637 k-points, bands at 320 k-points): 14 s on 16 vCPUs (AMD EPYC).", "BoltzTraP2, band interpolation and Boltzmann transport, 2 runs (9 atoms, 6 bands): 6 s (80 irreducible k-points) and 7 s (209 irreducible k-points) on 4 vCPUs (AMD EPYC).", "Together these used 7.1 vCPU-minutes."]}}